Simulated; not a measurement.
{"formula": "Ni2MnAl", "space_group": "Fm-3m", "property": "pair of antisites", "of": {"defect": "Al and Mn on each other's sites", "charge": 0}, "method": {"name": "r²SCAN supercell, relaxed in a fixed cell", "program": "dft", "known_error": "It wasn't checked against measurement; in our tests larger cells changed it by up to 0.52 eV, and may change it by more where the two atoms aren't neighbours or leave their sites."}, "notes": ["Two nearby atoms of unlike elements, from among Al, Mn and Ni, were exchanged in a ferromagnetic supercell of 64 atoms that repeats every 10.0 Å, and all atoms were relaxed in the fixed cell.", "The remaining notes are on the crystal's structure and ground state.", "r²SCAN can give a metal moments that are too large, or that the real one lacks, and can choose the wrong order."], "values": {"energy_to_exchange_two_nearby_atoms_eV": 0.49}, "structure": {"cell": {"a": 5.766}, "sites": [["Ni", "8c", 0.25, 0.25, 0.25], ["Mn", "4a", 0, 0, 0], ["Al", "4b", 0.5, 0.5, 0.5]], "relaxed_in": "r²SCAN", "starting_structure": "a calculated one from the Materials Project"}, "ground_state": {"method": "r²SCAN", "program": "dft", "energy_above_hull_meV_per_atom": 0, "magnetic_order": "ferromagnetic"}, "notes_on_the_results": {"notes": ["The cheapest pair is Al–Mn (2.88 Å), whose exchange takes 0.49 eV.", "The mean distance to the atoms that were nearest to each site goes from 2.50 to 2.50 Å with Mn on Al's site (8 Ni) and from 2.50 to 2.47 Å with Al on Mn's site (8 Ni).", "The exchanged atoms' moments: Mn +3.7 μB, against +3.6 on its own site. Each is counted in a sphere whose size follows the atom's shortest bond, so part of a change can come from that.", "A learned potential (PET-OMat) gave DFT its first guesses, and found no other low minimum by pushing the atoms around this pair, leaving aside any in which it goes back. Also relaxed: Mn–Ni (2.50 Å), 0.99 eV higher. That comparison is only on the relaxation's coarser k-points. A further pair was relaxed only with that potential, which puts Al–Ni (2.50 Å) higher, though it can misrank them."]}, "run_times": {"this_property": ["The learned potential PET-OMat, relaxations of a supercell with an antisite pair (64 atoms, 3 defect positions): 20 s on 16 vCPUs (Intel Xeon).", "r²SCAN relaxation in a fixed cell, 3 runs (64 atoms, 3×3×3 k-mesh, spin-polarised): from 67 s (4 steps) to 95 s (5 steps) on 16 vCPUs (AMD EPYC), summing to 4.0 min.", "r²SCAN single point, 5 runs (64 atoms, spin-polarised): from 47 s (3×3×3 k-mesh) to 3.6 min (6×6×6 k-mesh) on 16 vCPUs (AMD EPYC), summing to 7.3 min.", "r²SCAN single point, 2 runs (4 atoms, spin-polarised): 7 s (432 k-points) and 13 s (3,456 k-points) on 4 vCPUs (AMD EPYC).", "Together these used 3.1 vCPU-hours.", "Its runs, timed or not, include those on the perfect crystal."]}}